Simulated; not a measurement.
{"formula": "TiFe3Si2", "space_group": "P-3m1", "property": "elastic stiffness", "method": {"name": "r²SCAN, from the stresses under strains of about 1% with the atoms relaxed, at 0 K", "program": "dft", "known_error": "In our tests of r²SCAN on semiconductors and insulators without moments, the bulk modulus was typically 6% from the measured one (167 crystals), and the shear modulus 4%, mostly too high (57). The strained cells have tetrahedra with Blöchl's correction."}, "notes": ["The constants are the independent ones, in Voigt's notation, with x along a and y in the plane of a and b.", "The first three moduli are a polycrystal's, as Hill's means of Reuss's and Voigt's bounds, and they give the sound speeds and the Debye temperature. The hydrostatic bulk modulus is a single crystal's, in the limit of zero pressure. The minimum conductivity is Cahill's estimate of what vibrations alone would carry in the same solid fully disordered, at high temperature, and isn't the crystal's.", "An elastically stable crystal can still have unstable vibrations.", "The remaining notes are on the crystal's structure and ground state.", "r²SCAN puts the magnetic metals Cr, Fe and Co too low in energy beside many of their compounds, so one that has been made can seem unstable, most of all where that element is among its competing phases.", "In an intermetallic compound, boride, carbide or silicide of a transition metal, the gap in r²SCAN can be too wide as well as too narrow."], "structure": {"cell": {"a": 3.945, "c": 9.678}, "sites": [["Ti", "2d", "1/3", "2/3", 0.1697], ["Fe", "2c", 0, 0, 0.2576], ["Fe", "2d", "1/3", "2/3", 0.4227], ["Fe", "2d", "1/3", "2/3", 0.9155], ["Si", "1a", 0, 0, 0], ["Si", "1b", 0, 0, 0.5], ["Si", "2d", "1/3", "2/3", 0.6653]], "relaxed_in": "r²SCAN", "starting_structure": "a guess, made by putting other elements into another crystal's structure, and relaxing or resizing it with learned potentials"}, "values": {"bulk_modulus_GPa": 258, "shear_modulus_GPa": 169, "young_modulus_GPa": 416, "poisson_ratio": 0.23, "elastically_stable": true, "elastic_constants_GPa": {"C11": 477, "C12": 144, "C13": 150, "C33": 483, "C44": 174, "C14": -11.3}, "density_g_per_cm3": 6.91, "hydrostatic_bulk_modulus_GPa": 258, "bulk_modulus_bounds_GPa": [258, 258], "shear_modulus_bounds_GPa": [168, 169], "universal_anisotropy_index": 0.02, "bulk_over_shear_modulus": 1.53, "young_moduli_along_x_y_z_GPa": [407, 407, 411], "linear_compressibilities_along_x_y_z_per_TPa": [1.31, 1.31, 1.26], "longitudinal_sound_speed_km_per_s": 8.36, "transverse_sound_speed_km_per_s": 4.94, "mean_sound_speed_km_per_s": 5.47, "debye_temperature_K": 736, "minimum_lattice_thermal_conductivity_W_per_m_K": 2.1}, "ground_state": {"method": "r²SCAN", "program": "dft", "energy_above_hull_meV_per_atom": 7, "magnetic_order": "none"}, "run_times": {"this_property": ["r²SCAN relaxation in a fixed cell for the elastic constants, 4 runs (12 atoms, 2,023 k-points, 3 steps): 48 to 60 s each on 16 vCPUs (Intel Xeon), summing to 3.5 min."]}}